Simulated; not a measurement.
{"formula": "Li2MnHfS4", "space_group": "P2/m", "property": "altermagnetism and spin splitting", "method": {"name": "r²SCAN", "program": "dft", "known_error": "Its classing of a given order agreed with a second analysis for all 137 antiferromagnets in our tests, so it is as sure as the calculated order and structure."}, "notes": ["The values leave out spin–orbit coupling.", "The remaining notes are on the crystal's structure and ground state.", "r²SCAN can choose the wrong magnetic order, or give one to a crystal that really has none."], "caution": "The crystal's structure or ground state is in some doubt; see the notes after the results.", "values": {"is_altermagnet": false, "largest_spin_moment_within_a_sphere_μB": 4.33}, "structure": {"cell": {"a": 6.358, "b": 3.672, "c": 6.421, "beta": 109.12}, "sites": [["Li", "1a", 0, 0, 0], ["Li", "1e", 0.5, 0.5, 0], ["Mn", "1f", 0, 0.5, 0.5], ["Hf", "1g", 0.5, 0, 0.5], ["S", "2m", 0.2494, 0, 0.7352], ["S", "2n", 0.2609, 0.5, 0.2573]], "relaxed_in": "r²SCAN", "starting_structure": "a calculated one from the Alexandria database"}, "ground_state": {"method": "r²SCAN", "program": "dft", "energy_above_hull_meV_per_atom": 33, "magnetic_order": "antiferromagnetic"}, "notes_on_the_results": {"notes": ["In the calculated order, spins are opposed in all of the Mn–Mn pairs at 3.67 Å. The real crystal's pattern can be another.", "It isn't an altermagnet, since a translation takes one spin's atoms to the other's, which makes the two spins' bands the same at every k-point. None of the orders that were searched is one.", "The remaining notes are on the crystal's structure and ground state.", "Without a U, the gap in r²SCAN of a compound with moments on an open d shell can be several times too narrow."]}}